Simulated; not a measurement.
{"film": "amorphous Si₄O₅N₂", "guest": "Rb", "method": "Plane-wave PAW DFT in our DFT code, at Γ, in fixed periodic cells with one added atom of the guest. Many starts were proposed by a learned potential, and r²SCAN found every structure here, with a cutoff of 330 eV, coarse grids and a held total spin. Energies are single points at those structures, with a free spin and the program's search for lower electronic states, in r²SCAN, r²SCAN+rVV10 and PBEsol at 570 eV, and in HSE06 and DD-PBE0 at 510 eV. (The cutoffs are smooth, and the program's warnings quote their upper ends, 10% higher.) Another method may prefer another site, spin or path than r²SCAN's. DD-PBE0 is PBE0 with 1/ε∞ of exact exchange, here 0.39. A full shell with a wide gap was tested for a magnetic state only in r²SCAN. There is no spin–orbit coupling, and no thermal or zero-point term. A cell's highest filled and lowest empty Kohn–Sham levels are given where they lie at the guest, shifted for its images, which can put them outside the gap.", "cells": "The film is modelled by 6 periodic cells, with no surface, which were chosen from 32 for a low energy, a wide gap and few dangling bonds. First learned NEP potentials quenched them from the melt at a median rate of about 4 K/ps and a chosen density, with springs against gas molecules, and the learned PET-MAD-S 1.6 annealed those. r²SCAN, in an earlier build of our DFT code, then aged each by keeping whichever of over 100 local disturbances lowered it, and r²SCAN+rVV10 relaxed it to zero stress. This record uses 2 of them.", "check_against_measurements": "We found no measured energy of solution or charge level to check these against. Ten ions' bonds in silica, two silicate glasses and As₂Se₃ were a mean of 3.7% from those in X-ray absorption, and mostly too long, which missed our mark of 3%. The measured ions have compensating charges nearby, which these lack, and six are in a glass of another composition.", "known_errors": "Cells scatter by a median 0.14 eV, and in 10 trials another seed's first search moved the stablest energy by a mean of 0.15 eV (each about 6% of a typical one), and at worst by 0.65 eV. In cells four times as large, 9 energies at charge +1 moved by a mean of 0.02 eV (about 1%), 16 at +2 by 0.10 eV (2%), and 10 at higher charges by 0.25 eV (5%), and at worst by 0.53 eV. About a tenth of charged sites have a potential that is centred away from the guest, and can be further off. VASP's r²SCAN, at the same structures, differed from 21 energies of solution by a mean of 0.04 eV (1.5%). A search twice as hard found a site over 0.1 eV lower for 16 of 81 charges, and ended that much higher for 3. Real films have rarer and deeper sites, and other defects, than a few small cells do, and their density may differ.", "film_alone": {"atoms_in_a_cell": {"N": 20, "O": 50, "Si": 40}, "density_g_per_cm3": 2.5, "r²SCAN_permittivity_at_Γ_as_a_median_of_three_cells": {"static": 4.71, "optical": 2.55}, "gap_at_Γ_eV": {"r²SCAN": 4.7, "r²SCAN+rVV10": 4.6, "PBEsol": 4.09, "HSE06": 5.65, "DD-PBE0": 7.7}}, "definitions": "An energy of solution is that of moving one atom from its own crystal (bcc Rb, relaxed in each semilocal method on a dense mesh), or from the vacuum, to the lowest site found in a cell. Any electrons go to or from the middle of that method's gap. A real contact sets another Fermi level, and each eV higher adds the charge × 1 eV, so a negative energy needn't mean that the metal dissolves. A charge is the whole cell's, and needn't be the guest's oxidation state. Its images are corrected by Kumagai and Oba's scheme. Charges from 0 to +1 were tried. A learned potential relaxed over 100 starts in a cell, in its voids and its bonds, and at each charge r²SCAN relaxed the lowest few and some others. The guest replaces no atom, so a slow reaction with the film could end lower. A charge has values only if r²SCAN leaves no loose electron, hole or spin in the film in at least half of the cells, though the film's own bonds may take up or give a pair of electrons. A level under 0 or over the gap lies in a band. Two of the film's atoms count as bonded up to 0.33 Å over their covalent radii's sum, unless both are Si, Ge, B or P and they share two or more N, O or C neighbours. A bond is listed as broken or made only if their distance also changes by over 0.5 Å, and a metal's contacts with metals, Si or Ge aren't listed.", "stablest_charge_at_mid-gap": {"r²SCAN": "+1", "r²SCAN+rVV10": "+1", "PBEsol": "+1", "HSE06": "+1", "DD-PBE0": "+1"}, "its_mean_energy_of_solution_eV": {"from_its_crystal": {"r²SCAN": -2.05, "r²SCAN+rVV10": -2.33, "PBEsol": -1.92}, "from_the_free_atom": {"r²SCAN": -2.8, "r²SCAN+rVV10": -3.15, "PBEsol": -2.75, "HSE06": -2.7, "DD-PBE0": -2.92}}, "references'_moments_μB": {"the_free_atom": 1.0}, "methods_agree_on": {"the_sign_from_its_crystal": true, "the_sign_from_the_free_atom": true}, "by_charge": {"+1": {"mean_from_its_crystal_eV": {"r²SCAN": -2.05, "r²SCAN+rVV10": -2.33, "PBEsol": -1.92}, "mean_from_the_free_atom_eV": {"r²SCAN": -2.8, "r²SCAN+rVV10": -3.15, "PBEsol": -2.75, "HSE06": -2.7, "DD-PBE0": -2.92}, "r²SCAN_lowest_sites": {"cell 1": {"from_its_crystal_eV": -2.07, "charge_correction_in_that_eV": 0.42, "film's_bonds_changed": "none", "neighbours_Å": "O 2.75, N 2.81, O 2.90, N 3.06, N 3.11, O 3.28, N 3.32, O 3.39, O 3.42", "guest's_Bader_charge_e": 0.89, "cell's_moment_μB": 0, "atoms_within_3.6_Å_of_the_guest_xyz": "O 1.82 1.66 1.22; N -1.85 -1.73 1.22; O -0.59 -0.19 2.84; N -1.69 0.97 -2.36; N -0.55 -1.90 -2.40; O 0.77 2.25 -2.26; N 3.31 -0.06 -0.20; O 2.11 -2.15 -1.56; O -3.18 1.25 -0.20; Si -1.25 -0.53 -3.20; Si 3.12 1.57 0.25; Si -1.34 -1.63 2.87"}, "cell 2": {"from_its_crystal_eV": -2.04, "charge_correction_in_that_eV": 0.44, "film's_bonds_changed": "none", "neighbours_Å": "O 2.74, O 2.75, O 2.95, O 3.05, O 3.15, O 3.17, N 3.24", "guest's_Bader_charge_e": 0.91, "cell's_moment_μB": 0, "atoms_within_3.6_Å_of_the_guest_xyz": "O -0.17 0.60 -2.67; O 0.48 0.50 2.66; O -1.27 -2.67 0.02; O 2.00 -1.31 1.89; O 1.25 2.44 -1.56; O 1.23 -2.83 -0.75; N -1.94 1.61 2.04; O -1.99 -1.09 -2.52; Si -0.94 0.99 3.32"}}}}, "charges_with_no_value": {"0": "In r²SCAN much of the spin lies in the film, away from the guest, in most or all of the cells."}, "run_times": ["the guest's starting places, by geometry alone, 2 runs: 10 s each on 4 vCPUs (AMD EPYC 9755).", "relaxations with a learned potential, and not DFT, 8 runs (111 atoms): 3 to 33 s each on one shared H100.", "relaxations at each charge, in r²SCAN at the searches' cutoff, in our DFT code, 2 runs (111 atoms): 29 to 38 s each on one H100.", "single points in r²SCAN, then r²SCAN+rVV10, then PBEsol, with the search for lower states, in our DFT code, 4 runs (110 to 111 atoms): 59 to 88 s each on 8 vCPUs (AMD EPYC, AMD EPYC 9755).", "single points in HSE06, then DD-PBE0, with the search for lower states, in our DFT code, 2 runs (110 atoms): 13 s each on one H200.", "single points in HSE06, then DD-PBE0, with the search for lower states, in our DFT code, 2 runs (111 atoms): 14 to 15 s each on one H100.", "relaxations of the film with the guest taken out, in r²SCAN at the searches' cutoff, in our DFT code, 2 runs (110 atoms): 32 to 37 s each on 4 vCPUs (AMD EPYC 9755).", "the free atom in r²SCAN, in our DFT code (1 atoms): 24 s on 8 vCPUs (AMD EPYC).", "the free atom in r²SCAN+rVV10, in our DFT code (1 atoms): 31 s on 8 vCPUs (AMD EPYC).", "the free atom in PBEsol, in our DFT code (1 atoms): 10 s on 8 vCPUs (AMD EPYC).", "the free atom in HSE06, in our DFT code (1 atoms): 27 s on 8 vCPUs (AMD EPYC).", "the free atom in DD-PBE0, in our DFT code (1 atoms): 109 s on 8 vCPUs (AMD EPYC 9755).", "the guest's own crystal, relaxed in r²SCAN, in our DFT code (1 atoms): 12 s on 8 vCPUs (AMD EPYC).", "the guest's own crystal, relaxed in r²SCAN+rVV10, in our DFT code (1 atoms): 15 s on 8 vCPUs (AMD EPYC).", "the guest's own crystal, relaxed in PBEsol, in our DFT code (1 atoms): 9 s on 8 vCPUs (AMD EPYC)."]}